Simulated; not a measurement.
{"formula": "BaGe2", "space_group": "I4_1/amd", "property": "relaxed structure and ground state", "method": {"name": "BLYP", "program": "dft", "in_general": "The crystal is relaxed with density functional theory in a plane-wave PAW code, using BLYP, a GGA functional, with spin. DFT starts from a learned potential's guess (PET-MAD or PET-OMat) where that lies near the starting structure, and from the starting structure too where the guess goes far. A few collinear magnetic orders are tried wherever a moment survives, and the relaxation keeps the starting symmetry unless such an order lowers it. All this is at 0 K, for perfectly ordered crystals, without zero-point energy, spin–orbit coupling, a Hubbard U or long-range dispersion forces."}, "values": {"volume_Å3_per_atom": 31.05, "density_g_per_cm3": 5.04, "formation_energy_eV_per_atom": -0.499, "band_gap_eV": 0.0, "magnetic_order": "none"}, "structure": {"origin_choice": 2, "cell": {"a": 4.948, "c": 15.219}, "sites": [["Ba", "4a", 0, 0.75, 0.125], ["Ge", "8e", 0, 0.25, 0.2923]], "relaxed_in": "BLYP", "starting_structure": "a measured one from the Crystallography Open Database", "before_relaxation": {"space_group": "I4_1/amd", "origin_choice": 2, "cell": {"a": 4.769, "c": 14.737}, "sites": [["Ba", "4a", 0, 0.75, 0.125], ["Ge", "8e", 0, 0.25, 0.2918]]}}, "measured": ["Measured at an unlisted temperature: a = 4.769 Å and c = 14.737 Å (Zeitschrift für Naturforschung B 35, 397, 1980; COD 7221343). That crystal was made under high pressure. The relaxed volume is 11.2% larger. In the measured cell, the relaxed fractional coordinates put every atom within 0.01 Å of its measured place."], "notes_on_the_results": {"notes": ["Relaxed BaGe₂: space group I4_1/amd, 6 atoms in the primitive cell, 31.05 Å³ per atom, 5.04 g/cm³", "Neighbours: Ba has 12 Ge (4 at 3.55 and 8 at 3.72 Å). Ge has 3 Ge (1 at 2.52 and 2 at 2.79 Å) and 6 Ba (2 at 3.55 and 4 at 3.72 Å).", "Formation energy: −0.499 eV per atom, from bcc Ba (space group Im-3m) and Ge (space group Fd-3m).", "Magnetism: no moments survive from a start with parallel spins.", "Band gap (BLYP): none, so it is a metal. The density of states at the Fermi level, averaged over about 0.1 eV, is 0.47 per eV per atom."]}, "run_times": {"this_calculation": ["BLYP single point, 4 runs (6 atoms): from 5 s (200 k-points, light settings) to 8 s (512 k-points) on 4 vCPUs (AMD EPYC), summing to 25 s.", "BLYP relaxation (6 atoms, 243 k-points, 5 steps): 10 s on 4 vCPUs (AMD EPYC).", "BLYP single point with band energies (6 atoms, 243 k-points, bands at 127 k-points): 11 s on 4 vCPUs (AMD EPYC).", "Together these used 3.1 vCPU-minutes."]}}